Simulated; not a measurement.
{"material": "amorphous Ta₆₈Si₁₃Ti₁₃Ga₆ oxide", "nominal_atomic_percent": {"Ga": 1.81, "O": 69.79, "Si": 3.93, "Ta": 20.54, "Ti": 3.93}, "how_its_cells_were_made": "The learned potential PET-MAD-S 1.6 cooled 6 melts of about 100 atoms (starting temperature 3900 to 4500 K) at 86 to 98 K/ps, with its pressure corrected to DFT's, to 45% of their starting temperature, and then to 300 K in a few ps. VASP, in r²SCAN+rVV10 without spin, then relaxed each glass's atoms and volume at 0 K. Springs kept the hot anions from pairing. So fast a quench leaves more disorder than a real glass has, and the composition may really crystallise or unmix.", "cells": 6, "density": {"method": "The volume that VASP's r²SCAN+rVV10 gave after the learned potential's quench.", "known_error": "It was 4% from the measured density (root mean square) in 45 oxide glasses and dense films.", "g_per_cm3": 6.3}, "thermal_conductivity": {"method": "Calculated by the harmonic theory of Allen and Feldman, in r²SCAN+rVV10 without spin, by our plane-wave PAW DFT code. That relaxed each cell's atoms again at its volume, to 0.003 eV/Å, and found its force constants by perturbation theory, at 500 eV and Γ. They were interpolated to 4×4×4 wavevectors, with the long-ranged forces of the Born charges. A mode's diffusivity sums its couplings to the others by the heat flux, and we gave that sum's delta function a Gaussian's standard deviation of 1.1 to 1.2 meV, which is four spacings of the lower half of the modes. The modes have Bose–Einstein statistics, and the structure is frozen at every temperature. Anharmonicity, the long free paths of sound waves, any electrons' heat and a film's interfaces are left out.", "known_error": "It usually reads low, and it failed its check on films. For about 55 bulk oxide glasses at room temperature, it gave a median 0.8 of the measured value, and 0.65 to 1.1 for eight in ten. About a quarter of those were measured as diffusivities, which we multiplied by our own heat capacities. For 19 oxide and nitride films the median was 0.8 too, but that range was 0.5 to 1.6, and it predicted the changes between one laboratory's films no better than assuming none. In–Zn and In–Ga–Zn oxides read 0.45 to 0.75, and no oxide of Hf or Zr could be checked. Other temperatures are nearly unchecked, and the cold values can be much lower still, as Si₃N₄'s was at 100 K.", "numerical_tests": "In tests on three to fourteen oxide cells each, other k-points, a higher cutoff or HSE06 moved the value at 300 K by under 2%. Twice the atoms moved Al₂O₃'s by 2%, and SiO₂'s by −1 ± 8%. VASP's force constants, with our own sum, agreed within 3% in two cells.", "cautions": ["Some of these results are doubtful; see the notes after them."], "at_300_k_w_per_m_k": 0.671, "its_standard_error_over_the_cells": 0.03, "by_cell_at_300_k_w_per_m_k": {"1": 0.645, "2": 0.725, "3": 0.623, "4": 0.638, "5": 0.807, "6": 0.586}, "thermal_diffusivity_at_300_k_mm2_per_s": 0.312, "by_temperature_w_per_m_k": {"100 K": 0.35, "150 K": 0.469, "200 K": 0.555, "250 K": 0.621, "300 K": 0.671, "400 K": 0.739, "500 K": 0.78, "600 K": 0.806}, "notes_on_the_results": {"cautions": ["In cells 3, 4 and 5, some interpolated modes away from Γ are imaginary, and are left out."]}}, "minimum_thermal_conductivity": {"method": "Cahill and Pohl's formula, for comparison, with the speeds of sound from Voigt's averages of VASP's r²SCAN+rVV10 elastic constants. For those a learned potential proposed how the ions follow a strain.", "known_error": "For about 75 oxides and nitrides, the value at 300 K was a median 1.0 times the measured one, and 0.7 to 1.6 for eight in ten. Such cells' Young's moduli average about a fifth under the measured ones, so the speeds are probably a tenth low.", "longitudinal_and_transverse_speeds_km_per_s": [4.16, 2.32], "at_300_k_w_per_m_k": 0.78, "at_high_temperature_w_per_m_k": 0.84}, "thermodynamics": {"method": "Our harmonic sums over the same r²SCAN+rVV10 modes of our DFT code, at constant volume.", "known_error": "They weren't checked against measurements. They leave out anharmonicity, expansion, the glass transition and the configurational entropy.", "heat_capacity_j_per_g_k": {"100 K": 0.143, "150 K": 0.212, "200 K": 0.266, "250 K": 0.308, "300 K": 0.34, "400 K": 0.384, "500 K": 0.411, "600 K": 0.427}, "vibrational_entropy_at_300_k_j_per_k_and_mole_of_atoms": 19.3, "zero_point_energy_mev_per_atom": 76.0}, "vibrations": {"method": "Our sums over the same harmonic r²SCAN+rVV10 modes and Allen–Feldman diffusivities of our DFT code, with the cells pooled. A participation ratio is 1 where all atoms share a mode's energy equally.", "known_error": "They weren't checked against measurements. In four cells of various glasses, VASP's wavenumbers agreed within about 5 cm⁻¹ (root mean square). So small a cell describes the lowest band poorly, and overstates a localised mode's participation ratio.", "columns": ["per cent of the modes", "their mean diffusivity in mm²/s", "per cent of the conductivity at 300 K", "their mean participation ratio at Γ", "per cent of the infrared intensity at Γ, by the Born charges of every cell"], "by_wavenumber_per_cm": {"0 to 100": [10.2, 0.534, 24.1, 0.24, 0.7], "100 to 200": [16.5, 0.349, 24.6, 0.36, 4.1], "200 to 300": [16.0, 0.299, 19.0, 0.4, 10.7], "300 to 400": [13.3, 0.251, 11.9, 0.36, 11.4], "400 to 500": [11.5, 0.186, 6.7, 0.26, 10.7], "500 to 600": [8.5, 0.187, 4.2, 0.2, 15.4], "600 to 700": [8.1, 0.222, 3.8, 0.19, 20.8], "700 to 800": [4.4, 0.331, 2.4, 0.18, 10.5], "800 to 900": [4.4, 0.352, 2.0, 0.19, 7.3], "900 to 1000": [4.1, 0.245, 1.0, 0.15, 4.5], "1000 to 1100": [2.8, 0.154, 0.3, 0.09, 3.7], "1100 to 1200": [0.2, 0.076, 0.0, 0.02, 0.2]}}, "dielectric_response": {"method": "Perturbation theory in r²SCAN+rVV10 by our DFT code, on a shifted 2×2×2 mesh, with the ions' part from the harmonic modes at Γ. One soft mode can dominate that part in a cell, so these are medians over every cell.", "known_error": "These weren't themselves checked against measurements. In 356 oxide cells both constants were a median 2% above those of a method in VASP, whose static constant erred by about 25% against measured oxides. That one was 1.6 to 1.8 times too high for five of nine films with much La or Zr, and only 0.4 to 0.6 of the four highest measured constants, those of Nb₂O₅, SrTa₂O₆, LaLuO₃ and a bismuth borate.", "electronic_dielectric_constant": 3.93, "static_dielectric_constant": 16.4, "mean_born_charges_e": {"Ga": 3.27, "O": -2.37, "Si": 4.04, "Ta": 6.06, "Ti": 4.9}}, "run_times": ["r²SCAN+rVV10 relaxation, perturbation theory with a field and Allen–Feldman sums in our DFT code, 6 runs (99 to 103 atoms): 537 to 722 s each on 16 vCPUs (AMD EPYC)."]}